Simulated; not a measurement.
{"series": "Reductive elimination of H–iBu from MH3(iBu), in the gas", "what_changes": "the central atom, M", "about": "These values are gathered from the members' own records, and the series may have further members that aren't given here. A pair of members is compared in the methods that have both. The methods disagree on it if two put it in opposite orders, each by more than any stated margin, and it's otherwise too close to tell if one is within that margin. Signs are counted likewise. A percentage is null where the mean size is within the margin. Agreement between methods doesn't show that they're right.", "quantities": [{"quantity": "the reaction's enthalpy at 298 K, in kJ/mol", "methods_and_checks": ["Single points, in Gaussian bases, on PBE0-D3(BJ) structures, with shared vibrational and spin–orbit terms. CCSD(T) is in a triple-zeta basis, with MP2's correction to quadruple zeta. A member may never have been made. The check that follows covers only the members that are marked as within it. On 16 measured enthalpies of reductive elimination (of H2, CH4, SiH4 or a halogen, mostly from groups 13 and 14), ωB97M-V is off by a mean of 11 kJ/mol (3.7%), and passes the marks that were set beforehand."], "members": [{"member": "SiH3(iBu)", "note": "It's within the check.", "ωB97M-V": 216.1, "PBE0-D3(BJ)": 231.5, "r²SCAN-D4": 236.9, "ωB97M(2)": 220.1, "CCSD(T)": 216.8}, {"member": "GeH3(iBu)", "ωB97M-V": 124.3, "PBE0-D3(BJ)": 138.7, "r²SCAN-D4": 143.9, "ωB97M(2)": 135.5, "CCSD(T)": 132.4}, {"member": "SnH3(iBu)", "ωB97M-V": 53.6, "PBE0-D3(BJ)": 58.2, "r²SCAN-D4": 59.1, "ωB97M(2)": 57.1, "CCSD(T)": 52.0}], "agreement": {"margin": 4.0, "all methods": {"on_each_member's_sign": {"agree": 3, "disagree": 0}, "on_each_pair's_order": {"agree": 3, "disagree": 0}}, "PBE0-D3(BJ) against ωB97M-V": {"on_each_member's_sign": {"agree": 3, "disagree": 0}, "on_each_pair's_order": {"agree": 3, "disagree": 0}, "mean_difference": 11.5, "mean_absolute_difference_as_percent_of_the_mean_size": 8.7, "mean_absolute_difference_in_changes_between_members_as_percent_of_their_mean_size": 6.6}, "r²SCAN-D4 against ωB97M-V": {"on_each_member's_sign": {"agree": 3, "disagree": 0}, "on_each_pair's_order": {"agree": 3, "disagree": 0}, "mean_difference": 15.3, "mean_absolute_difference_as_percent_of_the_mean_size": 11.6, "mean_absolute_difference_in_changes_between_members_as_percent_of_their_mean_size": 9.4}, "ωB97M(2) against ωB97M-V": {"on_each_member's_sign": {"agree": 3, "disagree": 0}, "on_each_pair's_order": {"agree": 3, "disagree": 0}, "mean_difference": 6.23, "mean_absolute_difference_as_percent_of_the_mean_size": 4.7, "mean_absolute_difference_in_changes_between_members_as_percent_of_their_mean_size": 4.7}, "CCSD(T) against ωB97M-V": {"on_each_member's_sign": {"agree": 3, "disagree": 0}, "on_each_pair's_order": {"agree": 3, "disagree": 0}, "mean_difference": 2.4, "mean_absolute_difference_as_percent_of_the_mean_size": 2.6, "mean_absolute_difference_in_changes_between_members_as_percent_of_their_mean_size": 6.0}}}, {"quantity": "the saddle point's enthalpy over the separate reactants at 298 K, in kJ/mol", "methods_and_checks": ["Single points, in Gaussian bases, on PBE0-D3(BJ) structures, with shared vibrational and spin–orbit terms. CCSD(T) is in a triple-zeta basis, with MP2's correction to quadruple zeta. A member may never have been made. The check that follows covers only the members that are marked as within it. A check on 9 measured activation energies (of β-hydride elimination from alkyls of B, Al and Ga, and of the decay of SiH4, Si2H6 and GeH4) missed its marks, as only 5 gave a saddle in PBE0. With ωB97M-V added for such saddles, 9 of the same cases give one, and ωB97M-V is off by a mean of 10 kJ/mol (6.3%), and most on Si2H6, whose saddle lies under its products. Its changes between like molecules are 83% off, and too few are clear for a verdict."], "members": [{"member": "SiH3(iBu)", "note": "It's within the check.", "ωB97M-V": 292.3, "PBE0-D3(BJ)": 277.7, "r²SCAN-D4": 270.6, "ωB97M(2)": 295.6, "CCSD(T)": 286.9}, {"member": "GeH3(iBu)", "note": "It's within the check.", "ωB97M-V": 248.3, "PBE0-D3(BJ)": 235.5, "r²SCAN-D4": 224.1, "ωB97M(2)": 251.1, "CCSD(T)": 238.0}, {"member": "SnH3(iBu)", "ωB97M-V": 234.2, "PBE0-D3(BJ)": 215.1, "r²SCAN-D4": 201.4, "ωB97M(2)": 231.3, "CCSD(T)": 215.1}], "agreement": {"margin": 4.0, "all methods": {"on_each_member's_sign": {"agree": 3, "disagree": 0}, "on_each_pair's_order": {"agree": 3, "disagree": 0}}, "PBE0-D3(BJ) against ωB97M-V": {"on_each_member's_sign": {"agree": 3, "disagree": 0}, "on_each_pair's_order": {"agree": 3, "disagree": 0}, "mean_difference": -15.5, "mean_absolute_difference_as_percent_of_the_mean_size": 6.0, "mean_absolute_difference_in_changes_between_members_as_percent_of_their_mean_size": 10.8}, "r²SCAN-D4 against ωB97M-V": {"on_each_member's_sign": {"agree": 3, "disagree": 0}, "on_each_pair's_order": {"agree": 3, "disagree": 0}, "mean_difference": -26.2, "mean_absolute_difference_as_percent_of_the_mean_size": 10.2, "mean_absolute_difference_in_changes_between_members_as_percent_of_their_mean_size": 19.1}, "ωB97M(2) against ωB97M-V": {"on_each_member's_sign": {"agree": 3, "disagree": 0}, "on_each_pair's_order": {"agree": 3, "disagree": 0}, "mean_difference": 1.07, "mean_absolute_difference_as_percent_of_the_mean_size": 1.2, "mean_absolute_difference_in_changes_between_members_as_percent_of_their_mean_size": 10.7}, "CCSD(T) against ωB97M-V": {"on_each_member's_sign": {"agree": 3, "disagree": 0}, "on_each_pair's_order": {"agree": 3, "disagree": 0}, "mean_difference": -11.6, "mean_absolute_difference_as_percent_of_the_mean_size": 4.5, "mean_absolute_difference_in_changes_between_members_as_percent_of_their_mean_size": 23.6}}}]}